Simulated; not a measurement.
{"formula": "Y2CoSb", "space_group": "P2_1/m", "property": "magnetic ground state among collinear orders", "method": {"name": "r²SCAN", "program": "dft", "known_error": "On metals of V to Ni other than oxides and halides in our tests, it told rightly whether a magnet has a net moment or is an antiferromagnet in 82 of 96, made strong magnets' net moments 14% too large on average, and gave moments to 13 of 22 that have no magnetic order. Its competing phases and elements may have used any of our builds. Put on one zero, their energies agreed within 0.13 meV per atom in nine of ten, but about one magnetic run in fifty ended in another state."}, "notes": ["The moments are spins alone, and a site's is that within a sphere whose radius is about 0.4 of its atom's shortest bond.", "A label such as Y1 counts that element's sites, in the structure's order.", "The values with spin–orbit coupling rest on a further run, with no atom moved and the spins started along c. All the others leave it out.", "r²SCAN puts the magnetic metals Cr, Fe and Co too low in energy beside many of their compounds, so one that has been made can seem unstable, most of all where that element is among its competing phases.", "Plain r²SCAN's moments in the antiferromagnetic metals that we tested were about right where the measured ones are large, but 1 to 2 μB too high where those are about 2 μB or less. Plain r²SCAN also gives moments, small or large, to many metals that have no magnetic order."], "caution": "Some of these results are doubtful; see the notes after them.", "values": {"magnetic_order": "antiferromagnetic", "kind_of_order_is_decided_in_this_method": true, "net_moment_μB_per_formula_unit": 0.0, "site_moments_μB": {"Y1": [0.2, -0.2], "Y2": [0.14, -0.14], "Co": [1.61, -1.61]}, "with_spin_orbit": {"sizes_of_spin_moments_μB": {"Y": 0.17, "Co": 1.6}}, "without_it_on_the_same_k_points": {"sizes_of_spin_moments_μB": {"Y": 0.17, "Co": 1.61}}, "list_of_orders": [{"order": "the ground state's order (spins opposed in none of the Co–Co pairs at 4.07 Å, all at 4.85 Å, none at 4.94 Å and none at 5.16 Å)", "energy_meV_per_magnetic_atom": -22}, {"order": "spins opposed in none of the Co–Co pairs at 4.07 Å, all at 4.85 Å, all at 4.94 Å and none at 5.16 Å", "energy_meV_per_magnetic_atom": -9.5}, {"order": "spins opposed in none of the Co–Co pairs at 4.07 Å, all at 4.85 Å, none at 4.94 Å and all at 5.16 Å", "energy_meV_per_magnetic_atom": -9.0}, {"order": "spins opposed in none of the Co–Co pairs at 4.07 Å, none at 4.85 Å, none at 4.94 Å and all at 5.16 Å", "energy_meV_per_magnetic_atom": -6.7}, {"order": "parallel spins on Co", "energy_meV_per_magnetic_atom": 0}, {"order": "spins opposed in all of the Co–Co pairs at 4.07 Å, half at 4.85 Å, half at 4.94 Å and half at 5.16 Å", "energy_meV_per_magnetic_atom": 109}]}, "structure": {"cell": {"a": 6.025, "b": 4.07, "c": 8.415, "beta": 109.21}, "sites": [["Y", "2e", 0.1793, 0.25, 0.4095], ["Y", "2e", 0.738, 0.25, 0.9475], ["Co", "2e", 0.13, 0.25, 0.7856], ["Sb", "2e", 0.6253, 0.25, 0.2901]], "relaxed_in": "r²SCAN", "starting_structure": "a calculated one from the Alexandria database"}, "ground_state": {"method": "r²SCAN", "program": "dft", "energy_above_hull_meV_per_atom": 126}, "notes_on_the_results": {"notes": ["By their coarse meshes of k-points, the list's energies can be several meV off.", "Spins are parallel out to 4.07 Å, and opposed in all of the Co–Co pairs at 4.83 Å and in none at 4.97 Å. The spins form (1 0 −1) layers 1.7 to 3.8 Å apart, two up and two down.", "This is the lowest state found from 11 collinear starts. The list's distances and energies, per Co, are from rougher runs with fewer k-points, on the structure relaxed from parallel spins. With the two compared states relaxed and with the full k-points, this state lies 25 meV per Co below the state whose large Co spins are parallel. The list leaves out further states, from +1.1 up."]}}